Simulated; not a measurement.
{"formula": "NiPtSi2", "space_group": "P2_1/m", "property": "dilute substitutional solute", "of": {"solute": "Sb"}, "method": {"name": "r²SCAN supercell, relaxed in a fixed cell and corrected for its strain", "program": "dft", "known_error": "In pure non-magnetic metals, plain r²SCAN missed 22 measured heats of solution by 0.13 eV on average and up to 0.5, 32 changes of volume by 0.6 Å³ and up to 3.8, with transition metals' the worst, and 18 bindings with a vacancy by 0.07 eV and up to 0.2, and all three heats at saturation were 0.3 to 0.7 eV too high; no compound was checked."}, "notes": ["One atom of Sb took the place of one of Si or Pt or Ni in a supercell of 64 atoms that repeats every 10.5 Å, and the atoms were relaxed in the fixed cell. Each of four unlike sites was calculated.", "No site between the atoms was calculated. Each relaxation kept its starting symmetry, so a lower form with less would have been missed. Zero-point motion and the entropy of vibrations are left out.", "An element's sites are numbered in the order in which the structure lists them.", "The values leave out spin–orbit coupling."], "caution": "Some of these results are doubtful; see the notes after them.", "values": {"replaces": "Si", "site": ["Si", "2e", 0.7023, 0.25, 0.5812], "heat_of_solution_from_its_element_eV": 1.0, "chemical_potential_of_the_replaced_atom_for_that_heat_from_its_element_eV": -0.37, "heat_of_solution_at_saturation_eV": 1.29, "change_of_volume_Å3_per_solute_atom": 10.0}, "structure": {"cell": {"a": 5.298, "b": 3.489, "c": 5.858, "beta": 90.32}, "sites": [["Ni", "2e", 0.0045, 0.25, 0.3078], ["Pt", "2e", 0.5011, 0.25, 0.1994], ["Si", "2e", 0.1608, 0.25, 0.918], ["Si", "2e", 0.7023, 0.25, 0.5812]], "relaxed_in": "r²SCAN", "starting_structure": "an ordered model of a disordered alloy, made by putting other elements into a structure from the Materials Project or the Crystallography Open Database and relaxing it with the learned potential PET-OMat"}, "ground_state": {"method": "r²SCAN", "program": "dft", "energy_above_hull_meV_per_atom": 0, "magnetic_order": "none"}, "notes_on_the_results": {"notes": ["Its heat of solution on Si2 is 1.00 eV, counted from rhombohedral Sb (space group R-3m). That is for the growth of the host that favours the solute most, with a chemical potential, counted from the element at 0 K, of −0.37 eV for Si, in equilibrium with solid PtSi from the Materials Project and solid Ni₂Si from the Materials Project. It would be 1.14 eV on Si1, 3.40 eV on Pt and 3.76 eV on Ni, in the growth that favours each. So those differences aren't site preferences. In a growth in which the host is poorest in Si, the Sb prefers the site of Si2 to that of Pt by 2.69 eV. In a growth in which the host is poorest in Pt, the Sb prefers the site of Si2 to that of Pt by 2.10 eV. In a growth in which the host is poorest in Ni, the Sb prefers the site of Si2 to that of Pt by 2.10 eV. At saturation the heat on Si2 is 1.29 eV, with chemical potentials, counted from the elements at 0 K, of −0.29 eV for Sb and −0.37 eV for Si, in equilibrium with solid PtSi from the Materials Project, solid Ni₂Si from the Materials Project and solid PtSb₂ from the Materials Project. The higher that is, the less dissolves.", "Relaxing moves the nearest atoms: 3 Ni by 0.26 Å outwards on average; 3 Pt by 0.08 Å outwards on average. By the cell's stress and the host's bulk modulus, each atom of Sb would swell the crystal by 10.0 Å³, or 74% of a mean atom's volume. For the fixed cell's strain, 0.05 eV has been taken off its energy there. For so large a misfit, larger cells changed the heats by up to 0.2 eV in our tests. No moment was put on the solute."]}, "run_times": {"this_property": ["Choice of a supercell: 3 s on 16 vCPUs (AMD EPYC).", "r²SCAN single point (8 atoms, 1,440 k-points): 24 s on 4 vCPUs (Intel Xeon 6975P-C).", "r²SCAN single point, 10 runs: from 10 s (8 atoms, 1,440 k-points) to 3.9 min (64 atoms, 180 k-points) on 16 vCPUs (AMD EPYC), summing to 21 min.", "r²SCAN relaxation in a fixed cell, 8 runs (64 atoms, 3×3×3 k-mesh): from 67 s (5 steps) to 2.0 min (6 steps) on 16 vCPUs (AMD EPYC), summing to 12 min.", "Together these used 8.9 vCPU-hours.", "Its runs, timed or not, include those on the perfect crystal, but not any shared ones behind its elements' energies and its competing phases."]}}